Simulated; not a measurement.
{"formula": "Ca4NiPt", "space_group": "C2/c", "property": "magnetic ground state among collinear orders", "method": {"name": "r²SCAN", "program": "dft", "known_error": "On metals of V to Ni other than oxides and halides in our tests, it told rightly whether a magnet has a net moment or is an antiferromagnet in 82 of 96, made strong magnets' net moments 14% too large on average, and gave moments to 13 of 22 that have no magnetic order. Its competing phases and elements may have used any of our builds. Put on one zero, their energies agreed within 0.13 meV per atom in nine of ten, but about one magnetic run in fifty ended in another state."}, "notes": ["The moments are spins alone, and a site's is that within a sphere whose radius is about 0.4 of its atom's shortest bond.", "The values with spin–orbit coupling rest on a further run, with no atom moved and the spins started along c. All the others leave it out.", "Moments that are too large can reverse the polarisation's sign, as they do in iron.", "In our tests r²SCAN made most magnetic metals' net moments too large, a few by over half. A weak moment can be several times too large, and even a large one may not be real."], "caution": "Some of these results are doubtful; see the notes after them.", "values": {"magnetic_order": "ferromagnetic", "kind_of_order_is_decided_in_this_method": false, "net_moment_μB_per_formula_unit": 0.14, "magnetisation_T": 0.01, "site_moments_μB": {"Ni": 0.2}, "spin_polarisation_at_fermi_level_percent": -4, "with_spin_orbit": {"sizes_of_spin_moments_μB": {"Ni": 0.19}, "net_spin_moment_μB_per_formula_unit": 0.12}, "without_it_on_the_same_k_points": {"sizes_of_spin_moments_μB": {"Ni": 0.2}, "net_spin_moment_μB_per_formula_unit": 0.13}, "list_of_orders": [{"order": "spins opposed in all of the Ni–Ni pairs at 7.60 Å", "energy_meV_per_magnetic_atom": -1.1}, {"order": "parallel spins", "energy_meV_per_magnetic_atom": 0}, {"order": "spins opposed in half of the Ni–Ni pairs at 7.60 Å", "energy_meV_per_magnetic_atom": 0.5}, {"order": "no moments", "energy_meV_per_magnetic_atom": 5.0}]}, "structure": {"cell": {"a": 9.189, "b": 13.353, "c": 6.46, "beta": 125.14}, "sites": [["Ca", "8f", 0.1303, 0.1807, 0.0987], ["Ca", "8f", 0.198, 0.4434, 0.2616], ["Ni", "4e", 0, 0.0037, 0.25], ["Pt", "4e", 0, 0.635, 0.25]], "relaxed_in": "r²SCAN", "starting_structure": "a calculated one from the Alexandria database"}, "ground_state": {"method": "r²SCAN", "program": "dft", "energy_above_hull_meV_per_atom": 74}, "notes_on_the_results": {"notes": ["By their coarse meshes of k-points, the list's energies can be several meV off.", "The polarisation is averaged over about 0.1 eV, and is negative since it favours the minority spin.", "The magnetic order is undecided, since the lowest states are too close to rank with confidence. The values are for one of them. DFT often gives a metal weak moments that the real one lacks, so this one's may not be real.", "No state is clearly lower than this one, of those found from ten collinear starts. The list's distances and energies, per Ni, are from rougher runs with fewer k-points, on the structure relaxed from parallel spins. With the full k-points, and relaxed only where that promised a gain, the best other state lies 0.3 meV per Ni lower. That is so slight that parallel spins are shown by convention."]}}